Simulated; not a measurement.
{"formula": "Y7NiSe5", "space_group": "Cmcm", "property": "Bader charges", "method": {"name": "r²SCAN, with Bader's analysis of the density", "program": "our DFT code", "known_error": "In our tests on over 100 crystals, our DFT code's and VASP's mean charges of an element differed by 0.01 e in the median, and by about 0.3 e at most, in perchlorates, where our DFT code's match a calculation with all the electrons."}, "notes": ["Sites are numbered by element in the order of the structure's list, and are given only where an element's atoms differ by 0.05 e or more.", "A Bader charge is not an oxidation state: in a salt it's usually smaller, and in an alloy it also counts how the atoms share the space.", "Our own script averages the atoms' charges, and gives any maximum of the density on a bond between two like atoms of a non-metal or metalloid to those atoms.", "Electrons between the atoms, as in an electride, count as an atom's unless the density has a maximum there."], "structure": {"cell": {"a": 3.946, "b": 13.329, "c": 24.321}, "sites": [["Y", "4c", 0, 0.4551, 0.25], ["Y", "8f", 0, 0.0891, 0.6172], ["Y", "8f", 0, 0.2024, 0.182], ["Y", "8f", 0, 0.3613, 0.538], ["Ni", "4c", 0, 0.805, 0.25], ["Se", "4a", 0, 0, 0], ["Se", "8f", 0, 0.2791, 0.0715], ["Se", "8f", 0, 0.4437, 0.6441]], "relaxed_in": "r²SCAN", "starting_structure": "a calculated one from the Alexandria database"}, "values": {"mean_charges_e": {"Y": 1.55, "Ni": -2.64, "Se": -1.64}, "charges_of_unlike_sites_e": {"Y1": 1.42, "Y2": 1.61, "Y3": 1.38, "Y4": 1.72, "Se1": -1.56, "Se2": -1.65, "Se3": -1.67}, "mean_basin_volumes_Å3": {"Y": 18.1, "Ni": 36.9, "Se": 31.3}}, "ground_state": {"method": "r²SCAN", "program": "our DFT code", "energy_above_hull_meV_per_atom": 59, "magnetic_order": "none"}, "run_times": {"this_property": ["Our DFT code, r²SCAN single point with Bader charges (26 atoms, 150 k-points): 2.0 min on 16 vCPUs (Intel Xeon)."]}}